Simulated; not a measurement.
{"formula": "BaMn2As2", "space_group": "I4/mmm", "property": "relaxed structure and ground state", "method": {"name": "r²SCAN", "program": "ABINIT 10.8.3", "in_general": "The crystal is relaxed with density functional theory in ABINIT, a plane-wave PAW code, using r²SCAN, a meta-GGA functional, with spin. DFT starts from a learned potential's guess (PET-MAD or PET-OMat) where that lies near the starting structure, and from the starting structure too where the guess goes far. A few collinear magnetic orders are tried wherever a moment survives, and the relaxation keeps the starting symmetry unless such an order lowers it. All this is at 0 K, for perfectly ordered crystals, without zero-point energy, spin–orbit coupling, a Hubbard U or long-range dispersion forces. ABINIT's PAW files are the JTH set, which was made with PBE."}, "values": {"volume_Å3_per_atom": 23.55, "density_g_per_cm3": 5.6, "formation_energy_eV_per_atom": -0.979, "band_gap_eV": 0.57, "least_direct_gap_eV": 0.78, "magnetic_order": "antiferromagnetic", "net_spin_moment_μB_per_formula_unit": 0.0, "largest_atomic_spin_moment_μB": 3.94}, "structure": {"cell": {"a": 4.176, "c": 13.508}, "sites": [["Ba", "2a", 0, 0, 0], ["Mn", "4d", 0, 0.5, 0.25], ["As", "4e", 0, 0, 0.3588]], "relaxed_in": "r²SCAN", "starting_structure": "a calculated one from the Materials Project", "before_relaxation": {"space_group": "I4/mmm", "cell": {"a": 4.264, "c": 13.381}, "sites": [["Ba", "2a", 0, 0, 0], ["Mn", "4d", 0, 0.5, 0.25], ["As", "4e", 0, 0, 0.3619]]}}, "notes_on_the_results": {"notes": ["Relaxed BaMn₂As₂: space group I4/mmm, 5 atoms in the primitive cell, 23.55 Å³ per atom, 5.60 g/cm³", "Neighbours: Ba has 8 As at 3.51 Å [BaAs₈ cube]. Mn has 4 As at 2.55 Å and 4 Mn at 2.95 Å [MnAs₄ tetrahedron]. As has 4 Mn at 2.55 Å and 4 Ba at 3.51 Å. The shortest Ba–Mn distance is 3.97 Å.", "DFT ends in this structure from the starting structure.", "Formation energy: −0.979 eV per atom, from bcc Ba (space group Im-3m), antiferromagnetic δ-Mn (space group Im-3m, lower in r²SCAN than its usual form) and black As (space group Cmce, not its usual form).", "Magnetism: antiferromagnetic, with no net moment. Spins are opposed in all of the Mn–Mn pairs at 2.95 Å and in none at 4.18 Å. The spins form alternating (101) layers, 2.0 Å apart. The moments within atomic spheres, whose radii are about 0.4 of each atom's shortest bond and so grow with it, are Mn ±3.94 μB.", "This is the lowest state found from seven collinear starts. On the structure relaxed from parallel spins, rougher runs with fewer k-points give the states these energies in meV per Mn, by the share of Mn–Mn pairs that are opposed: this order (all at 3.02 Å and all at 6.71 Å), −408; all at 3.02 Å and none at 6.71 Å, −392; half at 3.02 Å and all at 6.71 Å, −315; half at 3.02 Å and none at 6.71 Å, −308; parallel, 0. With each relaxed and with the full k-points, this state lies 435 meV per Mn below parallel spins. The list leaves out further states, from −265 up. In the list, the states at −308 and 0 are metals.", "Band gap (r²SCAN): 0.57 eV, indirect, from a point near k = (0.04, 0.03, 0) to a point near k = (0, 0, 0.67). The least direct gap is 0.78 eV, at a point near k = (0, 0, 0.65). Here k is in the reciprocal axes of the conventional cell."]}, "run_times": {"this_calculation": ["ABINIT, r²SCAN single point, with its SCF unconverged, 2 runs (5 atoms, 75 k-points, spin-polarised, light settings): 64 to 77 min each on 16 vCPUs (AMD EPYC).", "ABINIT, check of an input that wasn't run, unfinished: 2 s on 16 vCPUs (AMD EPYC).", "ABINIT, r²SCAN single point, 14 runs (spin-polarised): from 6.2 min (5 atoms, 243 k-points, light settings) to 2.0 h (10 atoms, 196 k-points) on 16 vCPUs, summing to 7.3 h.", "The learned potential PET-OMat, finite-difference Hessian to precondition DFT's relaxation, 6 runs: from 8 s to 14 s (both of those: 5 atoms) on 4 vCPUs, summing to 63 s.", "ABINIT, r²SCAN relaxation, 6 runs (spin-polarised): from 13 min (5 atoms, 72 k-points, 5 steps) to 40 min (10 atoms, 36 k-points, 5 steps) on 16 vCPUs, summing to 2.4 h.", "ABINIT, r²SCAN single point with band energies, 2 runs (5 atoms, 147 k-points, spin-polarised): 42 min (bands at 112 k-points) and 85 min (bands at 152 k-points) on 16 vCPUs.", "Together these used 227 vCPU-hours."]}}